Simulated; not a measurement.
{"formula": "Mg14VZn", "space_group": "P-6m2", "property": "relaxed structure and formation energy", "method": {"name": "r²SCAN", "program": "dft", "known_error": "On magnetic metals in our tests, it missed measured formation enthalpies by 0.08 eV per atom and volumes by 2% on average. Its competing phases and elements may have used any of our builds. Put on one zero, their energies agreed within 0.13 meV per atom in nine of ten, but about one magnetic run in fifty ended in another state."}, "notes": ["A learned potential took the relaxation's first steps, and DFT finished it. No distortion of lower symmetry was looked for, except any that an order of spins or orbitals brings, so the crystal may be unstable against one.", "The hull is built from a list of measured and predicted phases of these elements, in the same method. Most of those were relaxed by a learned potential and then loosely by DFT, which in a few left the potential's cell as it was.", "In our tests the cohesive energies of 22 transition metals missed by 0.4 eV per atom on average, and a compound carries its elements' errors in proportion.", "The states at the Fermi level are averaged over about 0.1 eV.", "A label such as Mg1 counts that element's sites, in the structure's order.", "The formation energy is relative to hcp Mg, bcc V and hcp Zn.", "The relaxed crystal is itself among the listed phases, one from the Materials Project.", "r²SCAN can give a metal moments that are too large, or that the real one lacks, and can choose the wrong order."], "caution": "Some of these results are doubtful; see the notes after them.", "values": {"formation_energy_eV_per_atom": 0.041, "energy_above_hull_meV_per_atom": 56, "cohesive_energy_eV_per_atom": 1.84, "band_gap_eV": 0.0, "states_at_fermi_level_per_eV_per_atom": 0.33, "unenhanced_sommerfeld_coefficient_mJ_per_K2_per_mol_of_atoms": 0.77, "density_g_per_cm3": 2.22, "volume_Å3_per_atom": 21.32, "magnetic_order": "antiferromagnetic", "kind_of_order_is_decided_in_this_method": true, "net_moment_μB_per_formula_unit": 0.0, "dimensions_of_bonding": 3, "is_polar": false, "nearest_neighbours_Å": {"Mg–Mg": 3.05, "Mg–Zn": 3.05, "Mg–V": 3.07}, "neighbours": {"Mg1": "12 Mg (3 at 3.08, 3 at 3.09 and 6 at 3.14 Å) [anticuboctahedron]", "Mg2": "10 Mg at 3.08 to 3.16 Å and 2 V at 3.14 Å [anticuboctahedron]", "Mg3": "10 Mg at 3.09 to 3.15 Å and 2 Zn at 3.14 Å [anticuboctahedron]", "Mg4": "1 Zn at 3.05 Å, 10 Mg at 3.05 to 3.22 Å and 1 V at 3.07 Å [anticuboctahedron]", "V": "12 Mg (6 at 3.07 and 6 at 3.14 Å) [anticuboctahedron]", "Zn": "12 Mg (6 at 3.05 and 6 at 3.14 Å) [anticuboctahedron]"}, "lowest_mixture_of_other_formulas": [{"formula": "Mg", "share_of_atoms": 0.844}, {"formula": "MgZn2", "space_group": "P6_3/mmc", "share_of_atoms": 0.094, "formation_energy_eV_per_atom": -0.165, "structure_is_from": "the Materials Project"}, {"formula": "V", "share_of_atoms": 0.062}], "energy_above_that_mixture_meV_per_atom": 56}, "structure": {"cell": {"a": 6.273, "c": 10.006}, "sites": [["Mg", "2g", 0, 0, 0.2487], ["Mg", "3j", 0.8322, 0.1678, 0], ["Mg", "3k", 0.8343, 0.1657, 0.5], ["Mg", "6n", 0.4954, 0.5046, 0.2512], ["V", "1c", "1/3", "2/3", 0], ["Zn", "1d", "1/3", "2/3", 0.5]], "relaxed_in": "r²SCAN", "before_relaxation": {"source": "a calculated one from the Alexandria database", "space_group": "P-6m2", "cell": {"a": 6.255, "c": 10.207}, "sites": [["Mg", "2g", 0, 0, 0.2487], ["Mg", "3j", 0.8325, 0.1675, 0], ["Mg", "3k", 0.8337, 0.1663, 0.5], ["Mg", "6n", 0.4959, 0.5041, 0.2488], ["V", "1c", "1/3", "2/3", 0], ["Zn", "1d", "1/3", "2/3", 0.5]]}}, "notes_on_the_results": {"notes": ["Another structure of this formula, one from the Materials Project in space group Amm2, lies 1 meV per atom above the crystal, which counts as a tie, and has nearly the same volume.", "A non-collinear magnetic order, of which none was calculated, is likely to be lower.", "In its magnetic order, a distortion strains the crystal by up to 0.2% and shifts atoms by up to 0.02 Å, which is averaged out in the structure that is given."]}, "run_times": {"relaxation_and_ground_state": ["The learned potential PET-OMat, first guess at the structure, which DFT may not use (16 atoms): 10 s on 4 vCPUs (Intel Xeon).", "r²SCAN single point (16 atoms, 48 k-points, spin-polarised): 22 s on 4 vCPUs (AMD EPYC).", "r²SCAN single point, 8 runs (spin-polarised): from 11 s (16 atoms, 196 k-points, light settings) to 94 s (32 atoms, 324 k-points) on 16 vCPUs (AMD EPYC), summing to 4.2 min.", "r²SCAN relaxation, 4 runs (spin-polarised): from 22 s (16 atoms, 144 k-points, 4 steps) to 2.0 min (32 atoms, 324 k-points, 4 steps) on 16 vCPUs (AMD EPYC), summing to 4.1 min.", "r²SCAN single point with band energies (32 atoms, 324 k-points, bands at 83 k-points, spin-polarised): 2.5 min on 16 vCPUs (AMD EPYC).", "Together these used 2.9 vCPU-hours."]}}